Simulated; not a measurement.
{"formula": "SrCaSb", "space_group": "I4/mmm", "property": "band gap", "method": {"name": "HSE06, without phonons or spin–orbit coupling, but for the values that name the coupling", "program": "dft"}, "notes": ["HSE06's band edges were sought on its k-mesh, at points where the ground state's bands lie at or near their edges, and where its own levels pointed to a narrower gap. So a place that symmetry doesn't fix is usually taken from those bands, and is only rough.", "The change that spin–orbit coupling makes to the gap is from HSE06 made self-consistent with it.", "Coordinates of k are in the reciprocal axes of the conventional cell."], "structure": {"cell": {"a": 4.866, "c": 17.274}, "sites": [["Sr", "4e", 0, 0, 0.1744], ["Ca", "4c", 0, 0.5, 0], ["Sb", "4e", 0, 0, 0.3692]], "relaxed_in": "r²SCAN+rVV10", "starting_structure": "a calculated one from the Alexandria database"}, "values": {"band_gap_eV": 0.59, "gap_type": "indirect", "valence_top_at": "near k = (0.37, 0.38, 1)", "conduction_bottom_at": "zone-boundary point k = (0, 0, 1)", "least_direct_gap_eV": 0.73, "least_direct_gap_at": "zone-boundary point k = (0.5, 0.5, 0)", "band_gap_with_spin_orbit_eV": 0.59, "least_direct_gap_with_spin_orbit_eV": 0.74}, "ground_state": {"method": "r²SCAN+rVV10", "program": "dft", "energy_above_hull_meV_per_atom": 0, "band_gap_eV": 0.31, "band_gap_with_spin_orbit_eV": 0.31, "magnetic_order": "none"}, "notes_on_the_results": {"notes": ["The coupling changes the ground state's gap, and its direct gaps on average, by so little that the bands are taken not to be inverted by it."], "on_the_method": {"known_error": "In our tests on 27 semiconductors to which it gave under 1 eV, HSE06 missed the measured gap by 0.2 eV on average."}}, "run_times": {"this_property": ["HSE06 single point with band energies (6 atoms, 64 k-points, bands at 4 k-points): 17 s on 16 vCPUs (AMD EPYC).", "HSE06+SOC single point with band energies (6 atoms, 64 k-points, bands at 1 k-point): 99 s on 16 vCPUs (AMD EPYC).", "Together these used 31 vCPU-minutes."]}}